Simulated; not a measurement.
{"step": "CH* → C* + H*", "face": "W(110)", "about": "Part of a network of reactions for the thermal atomic layer deposition of W on itself. The slab was cut from the crystal at rev-vdW-DF2's lattice (a = 3.172 Å), and is 6.7 Å thick, with its lowest 50% of atoms held. In rev-vdW-DF2's tests of this slab with Cl, CO and an adatom, a finer k-mesh than the energies' moved an energy of adsorption by up to 0.04 eV (2.1%), a wider cell (where the site was the same) by 0.010 eV (0.5%), and more held layers by 0.02 eV (0.8%), where the percentages are of those energies' mean size.", "method": "Plane-wave PAW DFT in our DFT code. rev-vdW-DF2 made the structures and vibrations, from starts that learned potentials proposed, and r²SCAN+rVV10, optB88-vdW and RPBE are single points on those structures. optB88-vdW is close kin to rev-vdW-DF2, so their agreement shows little, and RPBE has no dispersion, so it binds large fragments too weakly. A star marks what is adsorbed. Each fragment is alone in its cell on a clean face, where a film that grows is crowded and rough. Energies are electronic, with no zero-point energy unless they say so. The slab is W64, with its lowest 32 atoms held, in a cell of 1.14 nm² by 22.5 Å, with a dipole correction. Its k-mesh is 3×3 for structures and 3×3 for energies, which are extrapolated from a Gaussian smearing of 0.2 eV. Each energy had a search for lower electronic states. rev-vdW-DF2's also tested for a magnet, and the other methods have spin only where it found one. Wavenumbers are with the slab held still, so by the reduced mass the stretch of a bond to one of its atoms is too low, by up to about half where that atom is much the lighter. Reactants and products are each at their lowest found, and apart, from runs that aren't among those timed here. Atoms count as bonded within 1.22 times the sum of their covalent radii plus 0.1 Å, and hollows of different stacking aren't told apart.", "search": "The learned potential PET-MAD began 18 scans and 40 guesses with the bonds half made, and refined the lowest, which it also tried at 24 other places. Another learned potential climbed from 32 copies of the lowest tops. DFT tried 3 of the lowest paths, and a lower one may exist. Moves between sites and conformers are taken to be faster than the step. One calculator jumped between all these structures, which is the likely cause of any warning on its trajectory's energy.", "known_errors": ["Against 15 barriers of small molecules on Ru, Rh, Ir and NiAl, derived from measurements (three are those of functionals that match molecular beams, one of them RPBE), the mean absolute error was 0.41 eV (46% of the mean size) in rev-vdW-DF2, 0.50 (55%) in r²SCAN+rVV10, 0.35 (39%) in optB88-vdW and 0.16 (18%) in RPBE. On average rev-vdW-DF2 put the 7 from the gas 0.56 eV (77%) too low, the 5 splittings on the surface 0.29 eV (31%) too low and the 3 recombinations 0.28 eV (22%) too high. In rev-vdW-DF2, 29 differences between them of over 0.2 eV (0.87 on average) were 58% off, and 86% had the right sign. So rev-vdW-DF2 missed our pass mark (0.2 eV and 25%, with differences under 50% off and 85% right in sign). RPBE met it. Trends between faces are barely tested. No measured case had a halogen, a precursor or a large ligand, or was on Mo or a silicide.", "A random 162 steps were searched again on PET-MAD alone, about three times as hard and from another seed. In rev-vdW-DF2 its top was over 0.1 eV lower (about 14% of a typical barrier) in 24, and that much higher in 11. Only 10 of the lower ones were converged saddles that lead to the products, and those were at most 0.5 eV lower.", "As a test of the program alone, VASP made r²SCAN+rVV10 single points on the same structures for 1099 steps of smaller fragments without spin. Its barriers differed from our DFT code's by a mean 0.004 eV (0.6% of their mean size), and by at most 0.03."], "outcome": "The top is a saddle that was converged on DFT's forces, with a negative curvature along its mode. DFT relaxations from its two sides gave the structures before and after it. Those could stop at 0.05 eV/Å, so either may be a shelf and no true minimum.", "top_above_the_reactants_eV": {"rev-vdW-DF2": 1.28, "r²SCAN+rVV10": 1.27, "optB88-vdW": 1.33, "RPBE": 1.32, "range": "0.06 eV, 5% of their mean size (0.06 eV without RPBE)"}, "reaction_energy_eV": {"rev-vdW-DF2": 0.11, "r²SCAN+rVV10": 0.01, "optB88-vdW": 0.17, "RPBE": 0.25, "range": "0.24 eV, 178% of their mean size (0.16 eV without RPBE)", "signs": "too near zero to tell"}, "rates": {"about": "By transition-state theory, at kT/h over the highest in free energy of the top and the two sides, with no tunnelling, diffusion or count of equivalent paths. Where two fragments meet, a constant is per site, and is to be multiplied by both coverages. The adsorbate's atoms vibrate harmonically on a rigid slab, with imaginary modes and those under 50 cm⁻¹ raised to that, which understates the entropy of what is loosely bound.", "°C": [200, 300, 400], "forward": {"rev-vdW-DF2_zero_point_change_to_the_top_eV": -0.13, "rev-vdW-DF2_prefactor_over_the_top_at_300_°C_per_s": "8.7e+12", "log10_rate_constant_per_s": {"rev-vdW-DF2": [0.6, 2.8, 4.4], "r²SCAN+rVV10": [0.7, 2.9, 4.4], "optB88-vdW": [0.0, 2.3, 4.0], "RPBE": [0.2, 2.5, 4.1], "range": [0.7, 0.6, 0.4], "range_without_RPBE": [0.7, 0.6, 0.4]}}, "backward": {"rev-vdW-DF2_zero_point_change_to_the_top_eV": -0.06, "rev-vdW-DF2_prefactor_over_the_top_at_300_°C_per_s": "1.4e+13", "log10_rate_constant_per_s": {"rev-vdW-DF2": [1.2, 3.3, 4.8], "r²SCAN+rVV10": [0.3, 2.6, 4.2], "optB88-vdW": [1.3, 3.4, 4.9], "RPBE": [2.4, 4.3, 5.7], "range": [2.1, 1.7, 1.5], "range_without_RPBE": [1.0, 0.8, 0.7]}}}, "in_rev-vdW-DF2": {"apart": {"CH*": "C to 4 W", "C*": "C to 5 W", "H*": "H to 3 W"}, "along_the_path": {"before": {"eV_against_the_top_on_the_structures_mesh": -1.28, "parting_C1–H2_Å": 1.1, "bonded": "C to 4 W"}, "top": {"eV_against_the_top_on_the_structures_mesh": 0.0, "parting_C1–H2_Å": 1.58, "bonded": "C to 4 W; H to 2 W"}, "after": {"eV_against_the_top_on_the_structures_mesh": -1.22, "parting_C1–H2_Å": 3.52, "bonded": "C to 5 W; H to 3 W"}}, "at_the_top": {"bonds_to_the_slab_Å": {"C1–W(s)": [2.0, 2.04, 2.35, 2.61], "H2–W(s)": [1.91, 2.08]}, "bader_charge_e": -1.28, "bader_charges_e": {"C1": -1.1, "H2": -0.17}, "work_function_eV": {"clean": 5.02, "with_it": 5.06}, "d_band_centre_of_the_bonded_atoms_when_clean_eV": 0.0, "largest_move_of_a_slab_atom_Å": 0.08, "wavenumbers_cm-1": "1037i 215 533 591 854 1333", "structure_Å": "C1 0.00 0.00 1.17; H2 1.54 0.15 1.46; W(s) -0.82 -1.41 0.02; W(s) -1.68 1.23 0.08; W(s) 1.94 -1.35 0.07; W(s) 1.06 1.30 0.01"}}, "run_times": ["a search for a fragment's poses with the learned potential PET-MAD (66 atoms): 122 s on 16 vCPUs (Intel Xeon).", "a search for a step's saddles with the learned potential PET-MAD (66 atoms): 205 s on 16 vCPUs (Intel Xeon).", "rev-vdW-DF2 search for a saddle and its ends in our DFT code, with the learned potential PET-MAD choosing the steps (66 atoms): 2,728 s on 16 vCPUs (Intel Xeon).", "rev-vdW-DF2 relaxation of a slab in our DFT code (64 atoms): 78 s on 16 vCPUs (Intel Xeon).", "rev-vdW-DF2 single point on a slab in our DFT code, with a search for lower electronic states, 3 runs (64 to 66 atoms): 35 to 337 s each on 16 vCPUs (AMD EPYC).", "r²SCAN+rVV10 single point on a slab in our DFT code, with a search for lower electronic states, 2 runs (64 to 66 atoms): 140 to 196 s each on 16 vCPUs (AMD EPYC, Intel Xeon).", "optB88-vdW single point on a slab in our DFT code, with a search for lower electronic states, 2 runs (64 to 66 atoms): 45 to 75 s each on 16 vCPUs (AMD EPYC).", "RPBE single point on a slab in our DFT code, with a search for lower electronic states, 2 runs (64 to 66 atoms): 36 to 37 s each on 16 vCPUs (AMD EPYC).", "searches for saddles and their ends with a learned potential, and not DFT (66 atoms): 9 s on one shared H100.", "rev-vdW-DF2 force constants of an adsorbate by finite differences in our DFT code (66 atoms): 608 s on 16 vCPUs (Intel Xeon)."]}